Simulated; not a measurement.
{"formula": "Ba2YTaS6", "space_group": "R-3m", "property": "relaxed structure and formation energy", "method": {"name": "r²SCAN+rVV10", "program": "dft"}, "notes": ["A learned potential took the relaxation's first steps, and DFT finished it. No distortion of lower symmetry was looked for, except any that an order of spins or orbitals brings, so the crystal may be unstable against one.", "The values with spin–orbit coupling rest on a further run, with no atom moved. All the others leave it out.", "The hull is built from a list of measured and predicted phases of these elements, in the same method. Most of those were relaxed by a learned potential and then loosely by DFT, which in a few left the potential's cell as it was.", "In our tests the cohesive energies of 22 transition metals missed by 0.4 eV per atom on average, and a compound carries its elements' errors in proportion.", "A label such as Ba1 counts that element's sites, in the structure's order.", "Our list of phases has no other structure of this formula, so none was compared."], "caution": "Some of these results are doubtful; see the notes after them.", "structure": {"cell": {"a": 6.977, "c": 37.166}, "sites": [["Ba", "6c", 0, 0, 0.1338], ["Ba", "6c", 0, 0, 0.2993], ["Y", "6c", 0, 0, 0.4137], ["Ta", "3a", 0, 0, 0], ["Ta", "3b", 0, 0, 0.5], ["S", "18h", 0.1616, 0.8384, 0.0379], ["S", "18h", 0.1665, 0.8335, 0.4616]], "relaxed_in": "r²SCAN+rVV10", "before_relaxation": {"source": "a calculated one from the Alexandria database", "space_group": "R-3m", "cell": {"a": 7.038, "c": 37.816}, "sites": [["Ba", "6c", 0, 0, 0.1361], ["Ba", "6c", 0, 0, 0.3019], ["Y", "6c", 0, 0, 0.4138], ["Ta", "3a", 0, 0, 0], ["Ta", "3b", 0, 0, 0.5], ["S", "18h", 0.1618, 0.8382, 0.0376], ["S", "18h", 0.1652, 0.8348, 0.4618]]}}, "values": {"formation_energy_eV_per_atom": -1.972, "energy_above_hull_meV_per_atom": 99, "cohesive_energy_eV_per_atom": 5.53, "band_gap_eV": 0.65, "gap_is_direct": true, "least_direct_gap_eV": 0.65, "density_g_per_cm3": 4.69, "volume_Å3_per_atom": 26.11, "magnetic_order": "none", "formation_energy_with_spin_orbit_eV_per_atom": -1.971, "band_gap_with_spin_orbit_eV": 0.64, "least_direct_gap_with_spin_orbit_eV": 0.64, "dimensions_of_bonding": 3, "is_polar": false, "nearest_neighbours_Å": {"Ta–S": 2.41, "Y–S": 2.61, "Ba–S": 3.33}, "neighbours": {"Ba1 and Ba2": "12 S (9 at 3.33 to 3.49 and 3 at 4.04 to 4.07 Å)", "Y": "6 S (3 at 2.61 and 3 at 2.69 Å) and 1 Ta at 3.21 Å [YS₆ octahedron, angles 81 to 96°]", "Ta1": "6 S at 2.41 Å [TaS₆ octahedron]", "Ta2": "6 S at 2.47 Å and 2 Y at 3.21 Å [TaS₆ octahedron]", "S1 and S2": "1 Ta at 2.41 to 2.47 Å, 1 Y at 2.61 to 2.69 Å and 4 Ba (3 at 3.33 to 3.49 and 1 at 4.04 to 4.07 Å)"}, "lowest_mixture_of_other_formulas": [{"formula": "Ba3Ta2S8", "space_group": "P2/m", "share_of_atoms": 0.65, "formation_energy_eV_per_atom": -1.834, "structure_is_from": "the Materials Project"}, {"formula": "BaY2S4", "space_group": "Pnma", "share_of_atoms": 0.35, "formation_energy_eV_per_atom": -2.511, "structure_is_from": "the Materials Project"}], "energy_above_that_mixture_meV_per_atom": 99}, "notes_on_the_results": {"notes": ["With a gap as narrow as this crystal's, r²SCAN+rVV10 can put the wrong valley lowest, as it does in Ge.", "Through its 12 S, Ba1 shares faces with 7 Ba, 3 Y and 4 Ta, and corners with 9 Ba and 3 Y. Through its 12 S, Ba2 shares faces with 7 Ba, 4 Y and 3 Ta, and corners with 9 Ba and 3 Ta. Through its 6 S, Y shares faces with 7 Ba and 1 Ta, and corners with 3 Ba and 3 Ta. Through its 6 S, Ta1 shares faces with 8 Ba, and corners with 6 Y. Through its 6 S, Ta2 shares faces with 6 Ba and 2 Y, and corners with 6 Ba.", "The formation energy is relative to bcc Ba, hcp Y (ferromagnetic in r²SCAN+rVV10, unlike the real metal; the moments lower that metal by about 40 meV per Y atom), bcc Ta and orthorhombic S₈.", "No moments survive from a start with parallel spins.", "The band gap is direct, at Γ.", "At its size, the gap in r²SCAN+rVV10 is typically 20 to 40% too narrow, by our tests, and can be under half the real one."], "on_the_method": {"known_error": "On compounds with a large volume per atom in our tests, it missed measured formation enthalpies by 0.06 eV per atom and volumes by 1.7% on average. Its competing phases and elements may have used any of our builds. Put on one zero, their energies agreed within 0.13 meV per atom in nine of ten, but about one magnetic run in fifty ended in another state."}}, "run_times": {"relaxation_and_ground_state": ["The learned potential PET-MAD, first guess at the structure, which DFT may not use (20 atoms): 11 s on 4 vCPUs (Intel Xeon).", "r²SCAN+rVV10 single point, 2 runs (20 atoms): 19 s (36 k-points) and 24 s (25 k-points, spin-polarised) on 4 vCPUs (Intel Xeon).", "r²SCAN+rVV10 single point, 2 runs (20 atoms): 5 s (81 k-points) and 7 s (128 k-points) on 16 vCPUs.", "r²SCAN+rVV10 relaxation (20 atoms, 32 k-points, 6 steps): 11 s on 16 vCPUs (Intel Xeon).", "r²SCAN+rVV10 single point with band energies (20 atoms, 49 k-points, bands at 35 k-points): 11 s on 16 vCPUs (AMD EPYC).", "r²SCAN+rVV10 single point with band energies (20 atoms, 49 k-points, bands at 3 k-points): 33 s on 4 vCPUs (Intel Xeon).", "r²SCAN+rVV10+SOC single point with band energies (20 atoms, 36 k-points, bands at 7 k-points): 16 s on 16 vCPUs (AMD EPYC).", "Together these used 19 vCPU-minutes."]}}